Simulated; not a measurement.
{"formula": "Nb2InC", "space_group": "P6_3/mmc", "property": "optical response and colour of a metal", "method": {"name": "r²SCAN", "program": "dft", "known_error": "In our tests on 21 metals, its reflectance near 633 nm missed the measured one by 4 percentage points in the median, but by 19 to 28 in copper, TiN and AuAl₂, and in an earlier test by 38 in VN."}, "notes": ["The spectrum is that of independent particles, without local fields or spin–orbit coupling. The free electrons' damping isn't calculated, but taken as 0.1 eV. The transitions between bands are smeared by 0.1 eV, and their lifetimes, which would smooth peaks and dips, are left out.", "A reflectance is a flat surface's at normal incidence, and the colour is that of its mirror reflection in daylight. They and ε are means over polarisations. The film is free-standing and has that mean ε, and the sunlight is AM1.5G. The sphere is far smaller than the wavelength, and a value for a range is a mean over photon energy.", "The lowest plasmon is taken as the first energy at which ε₁ rises through zero with an ε₂ under 2, or under 5 if that zero is sharp. The strongest peak of energy loss can lie far higher. Over 8 eV ε₁ often grazes zero, so the plasmon can be many eV wide, and another zero could have counted. Its energy hasn't been tested against measurement."], "structure": {"cell": {"a": 3.179, "c": 14.453}, "sites": [["Nb", "4f", "1/3", "2/3", 0.5826], ["In", "2c", "1/3", "2/3", 0.25], ["C", "2a", 0, 0, 0]], "relaxed_in": "r²SCAN", "starting_structure": "a calculated one from the Materials Project"}, "values": {"unscreened_plasma_energy_of_free_electrons_eV": 4.24, "least_unscreened_plasma_energy_over_polarisations_eV": 3.18, "polarisation_of_plasmon_and_onset": "across c", "lowest_plasmon_eV": 17.5, "interband_onset_eV": null, "reflectance_percent": {"450 nm": 53, "550 nm": 47, "633 nm": 46, "650 nm": 46}, "permittivity_at_633_nm": {"ε1": 10, "ε2": 17}, "interband_ε2": {"0.5 eV": 23, "0.75 eV": 25, "1 eV": 41, "1.25 eV": 20, "1.5 eV": 14, "2 eV": 17, "3 eV": 20, "5 eV": 15}, "colour_CIELAB": {"L*": 74, "a*": 2, "b*": -5, "C*": 6}, "sunlight_absorbed_by_an_opaque_piece_percent": 48, "daylight_through_a_10_nm_film_percent": 24, "width_of_hyperbolic_range_eV": 0.0, "absorption_of_a_small_sphere_in_water_um2_per_um3": {"400 to 700 nm": 10, "700 to 1350 nm": 6.1}, "mean_interband_ε2_from_800_to_2500_nm": 25}, "ground_state": {"method": "r²SCAN", "program": "dft", "energy_above_hull_meV_per_atom": 0, "magnetic_order": "none"}, "notes_on_the_results": {"notes": ["The free electrons' plasma energy is 4.24 eV (4.7 across c and 3.2 along c). The plasmon is given for light polarised across c, where the crystal conducts best. That polarisation's ε₁ first rises through zero at 0.78 eV, but with an ε₂ of 32 that is too damped to count as a plasmon. The lowest zero that is sharp, or has little loss, is the plasmon at 17.50 eV.", "Up to 8 eV, the mean ε₂ of the transitions between bands has local peaks of 41 at 1.0 eV, 23 at 2.7 eV and 16 at 5.2 eV. For light polarised across c, the ε₂ of the transitions between bands is already over 1 at 0.3 eV, the lowest energy that is looked at, so no onset is given. A clear window, in which it stays under 1 just above the plasmon, is looked for only where the plasmon lies under 5 eV.", "At 633 nm, depending on the polarisation, it reflects 45% across c and 49% along c, a contrast of 4 points.", "Between 0.5 and 5 eV, a small sphere of it in water absorbs with its most prominent peak at 3.91 eV, where its cross-section for each volume is 34 μm² per μm³ and ε is 0.85 + 10i. The sphere's plasmon needs ε₁ near −3.5 and a small ε₂.", "From 2.74 eV to 3.18 eV, ε₁ is negative for one polarisation and positive for another, and that is the widest of several such stretches. But to count as hyperbolic it has to be larger in size than ε₂ in both, and no such range is 0.05 eV wide. Within that stretch it comes nearest at 2.80 eV, where ε is 6.4 + 21i across c and −1.2 + 23i along c."]}, "run_times": {"this_property": ["r²SCAN single point with independent-particle optics (8 atoms, 588 k-points, 59 empty bands): 13 min on 4 vCPUs (AMD EPYC)."]}}